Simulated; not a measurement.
{"material": "amorphous Si₃₁As₁₉Se₃₇Te₁₃", "nominal_atomic_percent": {"As": 19.0, "Se": 37.0, "Si": 31.0, "Te": 13.0}, "how_its_cells_were_made": "A learned potential (a NEP) cooled 6 melts of about 100 atoms (starting temperature 1200 K) at 0.7 K/ps, under 0.3 GPa, and another, PET-MAD, annealed them. VASP, in r²SCAN+rVV10 without spin, then relaxed each glass's atoms and volume at 0 K. The melts were cooled under a load, which was chosen to bring six trial glasses near their measured densities. So fast a quench leaves more disorder than a real glass has, and the composition may really crystallise or unmix.", "cell": "Number 4 of 6. One cell's values scatter about the glass's.", "atoms_in_the_cell": {"As": 20, "Se": 38, "Si": 32, "Te": 13}, "structure": {"method": "A learned potential's quench, last relaxed in r²SCAN+rVV10 by our DFT code.", "cubic_cell_side_angstrom": 14.685, "positions_angstrom": {"As": [[14.48, 0.7, 3.37], [5.45, 2.12, 1.26], [2.21, 2.62, 6.57], [3.53, 12.22, 4.26], [5.83, 6.86, 8.49], [3.98, 4.97, 10.99], [0.9, 1.9, 11.81], [2.8, 3.39, 4.24], [0.36, 11.67, 14.63], [1.9, 0.29, 5.77], [12.1, 1.11, 8.17], [11.89, 12.99, 10.76], [5.76, 6.76, 10.96], [2.41, 13.77, 10.85], [7.5, 4.85, 5.94], [13.01, 0.38, 1.36], [0.19, 14.23, 14.67], [13.93, 0.31, 12.55], [0.88, 0.72, 9.62], [3.97, 1.91, 13.93]], "Se": [[0.6, 11.7, 11.13], [7.69, 10.76, 13.96], [1.85, 11.36, 5.73], [9.68, 6.93, 4.1], [10.43, 0.58, 13.55], [7.9, 3.79, 9.49], [2.4, 8.26, 4.22], [4.73, 9.74, 1.61], [13.97, 4.51, 3.97], [7.82, 9.32, 10.19], [0.72, 5.68, 12.79], [6.57, 13.03, 2.14], [2.64, 8.57, 11.93], [4.64, 0.53, 10.76], [6.61, 7.2, 14.17], [7.13, 14.52, 13.63], [6.85, 3.55, 12.91], [3.61, 10.55, 9.16], [11.45, 4.43, 6.48], [11.72, 7.21, 1.11], [9.84, 6.76, 8.33], [13.93, 12.69, 7.55], [7.68, 9.07, 6.46], [9.1, 5.09, 0.68], [12.99, 1.07, 5.19], [8.36, 9.83, 2.97], [5.63, 6.98, 4.21], [5.32, 4.5, 1.54], [5.57, 0.76, 4.66], [0.77, 8.41, 0.72], [2.84, 14.58, 2.31], [9.43, 6.2, 11.77], [2.41, 6.08, 7.45], [4.98, 13.59, 7.76], [13.58, 8.7, 3.71], [11.55, 2.16, 10.28], [5.43, 10.71, 4.94], [10.85, 10.28, 8.13]], "Si": [[12.25, 3.18, 4.73], [2.15, 6.47, 11.18], [1.7, 9.94, 10.31], [10.35, 8.54, 14.52], [2.15, 1.04, 0.46], [0.96, 6.47, 9.18], [10.26, 12.31, 9.1], [6.43, 12.58, 14.56], [8.86, 6.84, 13.86], [9.7, 4.84, 5.04], [9.01, 8.91, 8.4], [7.46, 5.1, 11.32], [10.58, 0.3, 11.24], [4.05, 1.64, 3.16], [0.71, 2.91, 3.22], [4.51, 8.87, 3.7], [4.17, 5.12, 8.62], [13.44, 14.16, 9.28], [7.72, 7.13, 5.26], [4.07, 14.08, 5.72], [0.9, 9.32, 2.83], [12.46, 1.56, 13.95], [14.31, 3.97, 11.73], [6.38, 10.87, 2.74], [9.27, 10.35, 0.9], [12.76, 10.8, 0.22], [7.83, 5.63, 8.13], [1.44, 13.13, 7.19], [13.26, 8.83, 1.43], [4.95, 14.68, 12.91], [6.91, 4.99, 0.01], [3.07, 12.73, 8.8]], "Te": [[0.62, 11.82, 2.57], [8.28, 0.39, 10.31], [11.75, 9.74, 12.8], [13.93, 4.59, 9.3], [1.09, 3.3, 0.78], [10.37, 14.07, 7.25], [4.13, 12.35, 13.58], [10.98, 12.13, 1.45], [14.6, 8.74, 8.96], [12.31, 3.97, 13.3], [4.56, 2.79, 7.7], [7.97, 12.24, 10.19], [10.16, 3.01, 3.36]]}}, "density": {"method": "The volume that VASP's r²SCAN+rVV10 gave after the learned potential's quench.", "known_error": "It was about 4% under the measured density in 32 chalcogenide glasses and films.", "g_per_cm3": 3.7}, "thermal_conductivity": {"method": "Calculated by the harmonic theory of Allen and Feldman, in r²SCAN+rVV10 without spin, by our plane-wave PAW DFT code. That relaxed the cell's atoms again at its volume, to 0.003 eV/Å, and found its force constants by perturbation theory, at 300 eV and Γ. They were interpolated to 4×4×4 wavevectors, with the long-ranged forces of the Born charges. A mode's diffusivity sums its couplings to the others by the heat flux, and we gave that sum's delta function a Gaussian's standard deviation of 0.48 meV, which is four spacings of the lower half of the modes. The modes have Bose–Einstein statistics, and the structure is frozen at every temperature. Anharmonicity, the long free paths of sound waves, any electrons' heat and a film's interfaces are left out.", "known_error": "It usually reads low, and it failed its check on changes. For about 35 chalcogenide glasses and films at room temperature, it gave a median of about 0.75 of the measured value, and 0.6 to 1.15 for eight in ten. Most bulk selenides read about 0.7, as did Ge₂Sb₂Te₅, the best-measured film, while one laboratory's films and two Te-rich glasses mostly read high. It followed the changes among bulk Ge–Ga–Se glasses, but among like tellurides it did worse than assuming none. Other temperatures are unchecked, and many such glasses soften or crystallise below 600 K.", "at_300_k_w_per_m_k": 0.15, "along_x_y_and_z_at_300_k_w_per_m_k": [0.157, 0.15, 0.144], "by_temperature_w_per_m_k": {"100 K": 0.126, "150 K": 0.137, "200 K": 0.144, "250 K": 0.148, "300 K": 0.15, "400 K": 0.153, "500 K": 0.155, "600 K": 0.155}}, "dielectric_response": {"method": "Perturbation theory in r²SCAN+rVV10 by our DFT code, on one shifted k-point, with the ions' part from the harmonic modes at Γ. One soft mode can dominate that part in a cell.", "known_error": "These weren't checked against measurements, and defect levels in a quenched cell's gap can inflate them. In 99 chalcogenide cells the electronic constant was a median 6% above that of a method in VASP, and the static one 9%. In this cell, the program warned that the k-points may be too few for this response.", "electronic_dielectric_constant": 6.8, "static_dielectric_constant": 8.97, "mean_born_charges_e": {"As": 0.0, "Se": -1.38, "Si": 1.95, "Te": -0.76}}, "run_times": ["r²SCAN+rVV10 relaxation, perturbation theory with a field and Allen–Feldman sums in our DFT code (103 atoms): 1,017 s on 16 vCPUs (AMD EPYC)."]}